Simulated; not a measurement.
{"formula": "Cu2ZnSnS4", "space_group": "I-42m", "property": "surface energy and band edges", "of": {"face": "(1 1 2)", "terminations": ["3 S, with S at 0.13 Å beneath it as cut", "Cu2ZnSn, with S at 0.68 Å beneath it as cut"]}, "method": {"name": "r²SCAN on a slab", "program": "dft"}, "notes": ["The cut breaks 3.9 Cu–S (2.30 Å), 2.0 Sn–S (2.44 Å) and 2.0 Zn–S (2.35 Å) bonds per nm², for the two new faces together.", "The slab's two sides differ, so its energy and stress are their means, and any pair of numbers is in the order of the terminations.", "The slab is bare and stoichiometric. A learned potential (PET-OMat) chose its cut.", "The values leave out spin–orbit coupling.", "The remaining notes are on the crystal's structure and ground state.", "The ground state's two gaps alone don't show whether spin–orbit coupling has inverted the bands.", "r²SCAN puts Cu's and Ag's filled d levels too high, so such a compound's gap is typically 0.6 to 1.1 eV too narrow, and can close."], "caution": "Some of these results are doubtful; see the notes after them.", "structure": {"cell": {"a": 5.404, "c": 10.855}, "sites": [["Cu", "4d", 0, 0.5, 0.25], ["Zn", "2a", 0, 0, 0], ["Sn", "2b", 0, 0, 0.5], ["S", "8i", 0.2424, 0.2424, 0.1328]], "relaxed_in": "r²SCAN", "starting_structure": "a calculated one from the Materials Project", "slab": {"atoms": 48, "thickness_A": 18.7, "surface_cell": {"a": 6.64, "b": 7.64, "gamma": 90.0}}}, "values": {"mean_surface_energy_J_per_m2": null, "ionisation_energy_eV": null, "electron_affinity_eV": null}, "ground_state": {"method": "r²SCAN", "program": "dft", "energy_above_hull_meV_per_atom": 5, "magnetic_order": "none"}, "notes_on_the_results": {"notes": ["As cut, the slab seems to have an electric field inside, from a polar cut or from charge that passes between its sides, and it wasn't relaxed. Another termination of this face needn't have one. Such a field tilts a slab's levels, and makes its energy depend on its thickness. So its figures are unreliable, and none is given as a value."], "on_the_method": {"known_error": "None applies, since it gives no value."}}, "run_times": {"this_property": ["The learned potential PET-OMat, first guess at the structure, which DFT may not use (8 atoms): 8 s on 4 vCPUs (Intel Xeon).", "The learned potential PET-OMat, screening and relaxations of candidate slabs, 4 runs (at most 128 atoms): from 41 s (1 face) to 5.7 min (13 faces) on 16 vCPUs, summing to 8.7 min.", "r²SCAN relaxation in a fixed cell, 9 runs (cell with vacuum): from 18 s (24 atoms, 25 k-points, 5 steps) to 2.8 min (80 atoms, 12 k-points, 6 steps) on 16 vCPUs (AMD EPYC), summing to 9.2 min.", "r²SCAN single point, 10 runs: from 14 s (8 atoms, 252 k-points) to 2.3 min (8 atoms, 1,512 k-points) on 4 vCPUs (AMD EPYC), summing to 7.6 min.", "r²SCAN single point, 16 runs: from 18 s (48 atoms, 6 k-points, cell with vacuum) to 5.3 min (80 atoms, 54 k-points, cell with vacuum) on 16 vCPUs, summing to 23 min.", "r²SCAN single point with band energies, 3 runs (cell with vacuum): from 37 s (32 atoms, 36 k-points, bands at 28 k-points) to 3.2 min (80 atoms, 18 k-points, bands at 18 k-points) on 16 vCPUs (AMD EPYC), summing to 6.8 min.", "r²SCAN single point with band energies, 2 runs (8 atoms, bands at 1 k-point): 7 s (5×5×5 k-mesh) and 7 s (147 k-points) on 4 vCPUs (AMD EPYC).", "HSE06 single point with band energies (8 atoms, 5×5×5 k-mesh, bands at 1 k-point): 29 s on 16 vCPUs (AMD EPYC).", "HSE06 single point, 4 runs (cell with vacuum): from 3.0 min (24 atoms, 9 k-points) to 1.8 h (48 atoms, 6 k-points) on 16 vCPUs (AMD EPYC), summing to 2.5 h.", "Together these used 54 vCPU-hours.", "These runs were for 5 cuts of its faces together."]}}